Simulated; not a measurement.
{"formula": "CaY4S4", "space_group": "C2/m", "property": "Bader charges", "method": {"name": "r²SCAN, with Bader's analysis of the density", "program": "our DFT code", "known_error": "In our tests on over 100 crystals, our DFT code's and VASP's mean charges of an element differed by 0.01 e in the median, and by about 0.3 e at most, in perchlorates, where our DFT code's match a calculation with all the electrons."}, "notes": ["Sites are numbered by element in the order of the structure's list, and are given only where an element's atoms differ by 0.05 e or more.", "A Bader charge is not an oxidation state: in a salt it's usually smaller, and in an alloy it also counts how the atoms share the space.", "Our own script averages the atoms' charges, and gives any maximum of the density on a bond between two like atoms of a non-metal or metalloid to those atoms.", "Electrons between the atoms, as in an electride, count as an atom's unless the density has a maximum there."], "values": {"mean_charges_e": {"Ca": 1.41, "Y": 1.35, "S": -1.71}, "charges_of_unlike_sites_e": {"Y1": 1.54, "Y2": 1.17, "S1": -1.77, "S2": -1.64}, "mean_basin_volumes_Å3": {"Ca": 12.6, "Y": 20.9, "S": 28.1}}, "structure": {"cell": {"a": 12.992, "b": 3.893, "c": 9.551, "beta": 120.29}, "sites": [["Ca", "2a", 0, 0, 0], ["Y", "4i", 0.1962, 0, 0.7871], ["Y", "4i", 0.4002, 0, 0.6017], ["S", "4i", 0.1993, 0, 0.3025], ["S", "4i", 0.3954, 0, 0.0967]], "relaxed_in": "r²SCAN", "starting_structure": "a calculated one from the Alexandria database"}, "ground_state": {"method": "r²SCAN", "program": "our DFT code", "energy_above_hull_meV_per_atom": 38, "magnetic_order": "none"}, "run_times": {"this_property": ["Our DFT code, r²SCAN single point with Bader charges (9 atoms, 432 k-points): 10 s on 16 vCPUs (AMD EPYC)."]}}